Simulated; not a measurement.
{"formula": "Ba5Sb3F", "space_group": "I4/mcm", "property": "barrier to an ion's migration", "of": {"ion": "F", "charge": -1, "mechanism": "vacancy", "path": "the easiest"}, "method": {"name": "r²SCAN+rVV10 in a supercell, on paths from nudged elastic bands in the learned potential PET-MAD", "program": "The DFT code, with UPET 0.3.1 and ASE 3.30 for the paths", "known_error": "For halide vacancies in seven simple salts in our tests, plain r²SCAN missed measured barriers by about 0.15 eV on average, and made the fluorides' too low; the highest of those barriers is about 1.0 eV."}, "notes": ["The barrier is the least energy, above the lowest form of one isolated vacancy, at which the hops that were found join into an endless path. The energy to make the vacancy, its binding to other defects, and zero-point motion are left out.", "The supercell has 72 atoms and repeats every 13.3 Å, with the crystal's lattice held. The vacancy is made by removing F⁻, against a uniform background charge, so no polaron goes with it.", "The potential's own figures and the size corrections come from structures that the learned potential PET-MAD relaxed and DFT didn't. The potential was trained on r²SCAN, and has no notion of charge.", "Each energy has its own size correction, for the strain between the defect and its periodic copies, which the potential finds in a cell of 288 atoms. By a sum over point charges, the charge's interaction with its copies makes the barrier too high by about 0.5 eV divided by the static permittivity, which wasn't calculated.", "The search follows a limited number of forms and hops, and can miss a lower path.", "Fixed settings of the search for hops, unless a run says otherwise: BFGS relaxes the defect's forms to 0.015 eV/Å or for 150 steps, whichever comes first. Each hop is first relaxed halfway along, in up to 5 of the roomiest ways past the atoms in between. Only hops that may bear on a barrier, and a few more, get a band, by one of those ways. Another way gets one only if its middle lies below that band's top, so a lower way can be missed. A band starts with 5 to 9 images between its ends, and has springs of 1 eV/Å² and the improved tangent. FIRE moves it to 0.3 eV/Å or for 25 steps, and then, with its top image climbing and looser limits for the others, to 0.04 eV/Å or for 80 steps. A band that passes a resting place is split there. A top image that hasn't settled is then moved on its own, by BFGS. A hop is given up if its ends relax to other places, if over 0.12 eV/Å is left on its top image, or if an atom jumps over 2.2 Å between images. In a larger cell BFGS relaxes each form and saddle to 0.01 eV/Å or for 110 steps, with a saddle kept from moving along its unstable mode, or along its band if none is found. It counts as lost there if its fastest atom's distance to one of its 4 nearest neighbours changes by over 0.3 Å. Any band still running 120 minutes into the search is stopped, and so is any relaxation at 180 minutes.", "Fixed settings of the denser bands in PET-MAD: up to 12 hops that still have no saddle, and may decide the easiest path or the barrier that was asked for, get such bands from two starts, and keep the lower. Those have 7 to 35 images between their ends, whatever number the run has set, and springs of 5 eV/Å². FIRE moves them whole for up to 250 steps, and only then do their top images climb, by BFGS. They are given up 220 minutes into the search, and in this potential the search's other two limits on time are 180 minutes longer than usual.", "Fixed settings of DFT's correction of a hop: it takes up to 10 quasi-Newton steps, which start from the potential's force constants and move no atom over 0.2 Å. They end once the next is predicted to change the energy by under 0.02 eV, or 0.06 after the last that is allowed, and that change is added. A saddle whose first forces reach 0.15 eV/Å (rms) is also tested by a step off it, if any step is left.", "The values leave out spin–orbit coupling.", "The remaining notes are on the crystal's structure and ground state.", "Without spin–orbit coupling, a narrow gap in r²SCAN+rVV10 of a compound of Sb, Te, Hg or Tl can be too wide as well as too narrow.", "With spin–orbit coupling a gap in r²SCAN+rVV10 is usually too narrow, so it needn't be nearer the real one than the gap without."], "caution": "Some of these results are doubtful; see the notes after them.", "values": {"barrier_eV": 2.11, "path_crosses_the_crystal": "in the ab plane", "hops_calculated_in_DFT": [{"between": "two F sites", "length_Å": 6.65, "direction": "along ⟨110⟩", "saddle_above_the_lowest_form_eV": 2.11}, {"between": "two F sites", "length_Å": 9.4, "direction": "along a", "saddle_above_the_lowest_form_eV": 2.18}], "neighbours_of_the_moving_ion": {"at_the_limiting_saddle": "2 Ba at 2.37 Å and 1 Sb at 3.34 Å", "nearest_other_atom_there": "Ba at 3.76 Å", "nearest_Ba_there_had_they_not_moved": "2.16 Å", "nearest_Ba_when_it_is_on_its_lattice_site": "4 at 2.62 Å"}, "size_correction_in_the_barrier_eV": 0.08, "by_the_learned_potential_alone": {"barrier_eV": 2.11, "energies_along_the_limiting_hop_without_size_correction_eV": [0.0, 0.24, 0.67, 0.98, 1.56, 2.03, 1.51, 0.97, 0.67, 0.24, 0.01], "limiting_hop_bows_by_Å": 0.7}}, "structure": {"cell": {"a": 9.401, "c": 15.391}, "sites": [["Ba", "4c", 0, 0, 0], ["Ba", "16l", 0.1532, 0.6532, 0.1426], ["Sb", "4a", 0, 0, 0.25], ["Sb", "8h", 0.3488, 0.8488, 0], ["F", "4b", 0, 0.5, 0.25]], "relaxed_in": "r²SCAN+rVV10", "starting_structure": "a guess, made by putting other elements into another crystal's structure, and relaxing or resizing it with learned potentials"}, "ground_state": {"method": "r²SCAN+rVV10", "program": "dft", "energy_above_hull_meV_per_atom": 0, "magnetic_order": "none"}, "notes_on_the_results": {"notes": ["In PET-MAD the perfect supercell is slightly unstable: relaxed from small random shifts, its atoms end up to 0.17 Å from their sites, and its energy falls by 0.8 meV per atom, or 0.06 eV in all. The hops are those of the distorted supercell, with one of each kind standing for the rest.", "On the potential's vacancy and saddle, r²SCAN+rVV10 found forces of 0.05 eV/Å (rms). Relaxing them in r²SCAN+rVV10 moved atoms by up to 0.07 Å. That took 1 step for the vacancy and 1 step for the saddle.", "Of 4 candidate hops, the potential has a finished band for each. With no correction for the cell's size, it has the limiting hop's top at 2.03 eV. The lowest hops that this calculation left to the potential are one of 10.17 Å along ⟨111⟩, with its top at 3.03 eV by a path that bows 4.1 Å; one of 7.70 Å along c, at 3.06 eV by a path that bows 2.9 Å.", "Joining hops into one network in all three directions takes 2.87 eV without a size correction, by a calculation that rests partly on structures which only the potential relaxed. The search tries no hop longer than 10.8 Å, and the 2.87 eV hop is nearly that long, so it may have missed a lower path. As the potential relaxes it, the path of the 2.87 eV hop bows 4.1 Å, so there may be other ways between its ends, which weren't followed.", "In the supercell the potential has 2.03 eV for the saddle that limits its own easiest path, and on the same structures, with no atom moved, a second potential, PET-OMat, has 1.73 eV."]}, "run_times": {"this_property": ["The learned potential PET-MAD, relaxations and nudged elastic bands for a vacancy's hops, then single points of the smaller cell in PET-OMat (71 atoms, at least 4 paths, minima and saddles relaxed again with 287 atoms): 28 min on 16 vCPUs (AMD EPYC).", "The learned potential PET-MAD, finite-difference Hessian to precondition DFT's steps, 3 runs (71 atoms): 44 to 47 s each on 4 vCPUs (AMD EPYC), summing to 2.3 min.", "r²SCAN+rVV10 single point, 6 runs (71 atoms, 2 k-points, charged cell): 18 to 22 s each on 16 vCPUs (AMD EPYC), summing to 2.0 min.", "Together these used 8.3 vCPU-hours."]}}